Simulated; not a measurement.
{"formula": "Al7BN8", "space_group": "Cm", "property": "a dopant's or impurity's charge states, levels and formation energy", "of": {"defect": "Ca on Al's site", "site": ["Al", "4b", 0.3422, 0.2447, 0.1726]}, "series": ["Guests on Al's site in Al7BN8 (Cm)", "Ca on Al's site in different crystals"], "results": {"r²SCAN": {"method": {"name": "r²SCAN supercell at one k-point, searched from several starting structures in PBEsol, corrected for its size, and set against HSE06's band edges, with the energies of the states that are stable or nearly so from a larger supercell of 240 atoms", "program": "VASP 6.6.1 for the supercells and the alignment of the band edges, and our DFT code for the host's permittivities, gap in HSE06 and competing phases, with our own scripts for the search, the relaxations and the size correction", "known_error": "As it's run here, 23 levels of single acceptors were 0.20 eV from measured ones on average, or 48% of their mean depth, and mostly too deep. It gave no value for 1 more, which may be the harder ones. The tests of the method as it's run here weren't blind: the calculation, and our rules for which values count, were refined after results on those cases had been seen, though nothing was fitted to them. With earlier builds and no larger supercell, a blind test missed our pass mark on 15 acceptors, whose depths were 0.20 eV from measured ones on average (75% of the mean depth), and mostly too large. Localised holes have come out as much as 0.8 eV too deep, which for Zn in Ga₂O₃ was 108% of the measured depth. Formation energies were checked only for 8 interstitial 3d metals in Si, and were 0.43 eV (16%) from measured ones on average, and mostly too low.", "formation_energies": "They are VASP's, all lowered by 0.12 eV, which is our DFT code's difference from it on single points at a charge of −1, each with its own elements. That is because VASP's PAW files here are lighter."}, "values": {"host_band_gap_in_HSE06_eV": 5.08, "stable_charges": null, "transition_levels": [{"charges": "+2/+1", "above_valence_band_eV": null, "below_conduction_band_eV": null}, {"charges": "+1/0", "above_valence_band_eV": null, "below_conduction_band_eV": null}, {"charges": "0/-1", "rests_on": "the carrier's orbital in the distorted cell without it, which avoids self-interaction", "above_valence_band_eV": 1.48, "below_conduction_band_eV": 3.6, "kind": "hole localised at the defect"}], "formation_energy_with_fermi_level_at_valence_band_top_eV": {"+2": 1.08, "+1": null, "0": 3.38, "-1": 4.86}, "formation_energy_with_fermi_level_in_mid_gap_eV": 2.32, "growth_for_these_energies": {"favours_the_defect": "most", "chemical_potentials_from_elements_at_0_K_eV": {"Ca": -1.53, "Al": -2.23}, "in_equilibrium_with": ["the phases into which the crystal would decompose, in its place", "N₂ gas at 1000 K and 1 bar", "solid Ca₃B₂N₄ from the Materials Project", "solid BN from the Materials Project", "solid AlN from the Materials Project"]}, "unpaired_electrons": {"+2": 1, "+1": 0, "0": 1, "-1": 0}, "capture_of_a_carrier": {"charge_before": 0, "captures": "electron", "zero_phonon_line_eV": 3.6, "relaxation_energy_eV": 0.79, "mean_phonon_energy_meV": 85, "huang_rhys_factor": 9.4, "classical_barrier_to_nonradiative_capture_eV": 2.5, "emission_peak_if_radiative_eV": 2.81, "emission_width_at_300_K_eV": 0.63}}, "bader_charges": {"method": "Bader's partition of r²SCAN's density in our DFT code, on VASP's structures and spins, in units of e. They are usually much smaller than formal charges.", "by_the_cell's_charge": {"+2": {"guest": 1.43, "atom_that_it_replaces": 2.5, "nearest_neighbours": [{"element": "Al", "count": 1, "mean_charge": 2.49, "in_the_perfect_crystal": 2.5}, {"element": "B", "count": 1, "mean_charge": 2.21, "in_the_perfect_crystal": 2.16}, {"element": "N", "count": 5, "mean_charge": -1.95, "in_the_perfect_crystal": -2.45}]}, "−1": {"guest": 1.41, "atom_that_it_replaces": 2.5, "nearest_neighbours": [{"element": "N", "count": 4, "mean_charge": -2.38, "in_the_perfect_crystal": -2.45}]}}}, "second_code": {"method": "Our DFT code repeated the stable states in r²SCAN as single points on VASP's structures and spins, with its own PAW files and its own energies of the elements. It then searched each for a lower electronic state, with the spin free and the atoms held. The structures, the band edges, any change in a larger supercell and any hydrogen-like estimate are taken from the first calculation, so those aren't checked. For a localised carrier only the closed shell at its structure was repeated, since its energy is taken from that.", "levels_above_valence_band": {"(0/−1)": {"VASP_eV": 1.48, "dft_eV": 1.47, "difference_as_percent_of_the_gap": -0.2}}, "formation_energy_from_the_elements_in_mid_gap": {"VASP_eV": 3.14, "dft_eV": 3.02, "difference_as_percent": -3.9}, "search_by_charge": {"+2": "It found no state more than 0.05 eV lower.", "−1": "It found no state more than 0.05 eV lower."}}}, "HSE06": {"method": {"name": "HSE06 supercell at one k-point, with the atoms relaxed from where r²SCAN left them after a search in PBEsol, and corrected for its size, with r²SCAN's changes of energy in a larger supercell of 240 atoms", "program": "Our DFT code, after the semilocal runs in VASP 6.6.1, with our own scripts for the search, the relaxations and the size correction", "known_error": "As it's run here, 22 levels of single acceptors were 0.12 eV from measured ones on average, or 29% of their mean depth. It gave no value for 2 more, which may be the harder ones. The tests of the method as it's run here weren't blind: the calculation, and our rules for which values count, were refined after results on those cases had been seen, though nothing was fitted to them. It usually binds a localised hole less deeply than the study in r²SCAN does."}, "values": {"host_band_gap_eV": 5.04, "stable_charges": null, "transition_levels": [{"charges": "+3/+2", "above_valence_band_eV": 0.16, "below_conduction_band_eV": 4.89}, {"charges": "+2/-1", "above_valence_band_eV": null, "below_conduction_band_eV": null}]}}, "DD-RSH-CAM": {"method": {"name": "DD-RSH-CAM supercell at one k-point, with the atoms relaxed from where r²SCAN left them after a search in PBEsol, and corrected for its size, with r²SCAN's changes of energy in a larger supercell of 240 atoms", "program": "Our DFT code, after the semilocal runs in VASP 6.6.1, with our own scripts for the search, the relaxations and the size correction", "known_error": "As it's run here, 20 levels of single acceptors were 0.53 eV from measured ones on average, or 122% of their mean depth, and mostly too deep. We count that as a miss. It gave no value for 4 more, which may be the harder ones. The tests of the method as it's run here weren't blind: the calculation, and our rules for which values count, were refined after results on those cases had been seen, though nothing was fitted to them. Localised holes have come out over 1 eV too deep, which for Li in MgO is over 150% of the measured depth."}, "values": {"host_band_gap_eV": 5.89, "stable_charges": null, "transition_levels": [{"charges": "+3/+2", "above_valence_band_eV": 0.67, "below_conduction_band_eV": 5.22}, {"charges": "+2/-1", "above_valence_band_eV": null, "below_conduction_band_eV": null}]}}}, "agreement": "This defect has no settled list of stable charges in r²SCAN, HSE06 or DD-RSH-CAM, so the functionals aren't compared on those, or on whether it has donor or acceptor levels. The one level that can be compared is (+3/+2): HSE06 and DD-RSH-CAM put it 3% and 11% of the way up their gaps, and differ by 8% of the gap. Levels that aren't settled in r²SCAN, HSE06 and DD-RSH-CAM are left out of this comparison, and may differ more. These results aren't independent: the hybrids start from r²SCAN's structures and spins, or from each other's, and try no other charge, and r²SCAN takes HSE06's band edges.", "formation_energy_from_the_elements_in_mid_gap": {"about": "The guest comes from its element at 0 K, and any atom that it replaces returns to its own, so no compound limits their chemical potentials. The Fermi level is in the middle of HSE06's gap, and each method has its own lowest charge there. The elements have r²SCAN's structures and magnetic orders in each method, but for weak moments and moves worth under 0.05 eV, and any change that r²SCAN found in a larger supercell is added in each. Unless it's noted otherwise, the r²SCAN and rev-vdW-DF2 values are VASP's, shifted by our DFT code's difference from it on single points in r²SCAN. The HSE06 value comes from the same code and supercells as its levels, with no dispersion forces. The rev-vdW-DF2 value comes from single points in VASP on r²SCAN's structures and spins, at each charge within 0.5 eV of the lowest in r²SCAN. HSE06's and rev-vdW-DF2's formation energies haven't been checked against measurements.", "r²SCAN": {"program": "VASP, shifted towards our DFT code", "charge": -1, "energy_eV": 3.02}, "HSE06": {"program": "our DFT code", "charge": -1, "energy_eV": 3.07, "by_charge_with_fermi_level_at_valence_band_top_eV": {"−1": 5.59}}, "rev-vdW-DF2": {"program": "VASP, shifted towards our DFT code", "charge": -1, "energy_eV": 2.82}, "agreement": {"on_the_sign": "they agree", "spread_eV": 0.25, "spread_as_percent_of_the_mean_size": 8}}, "explaining_quantities": {"about": "These are for the first supercell, and the charges that came out stable, except those whose energy is only an estimate. Each functional relaxes from the last one's structure, and stops once it's predicted to gain under 8 meV more (16 in r²SCAN, after its first step), so distances may be a few hundredths of an Å off its own minimum, or still the last one's. One k-point can split bonds that should be equal, by as much as 6% for a soft centre in a narrow gap, and so a splitting of that size doesn't show a real distortion. A guest's move off its site may be false too. Orbitals are Kohn–Sham ones at the supercell's one k-point, which misses the band edges, and count from that functional's own valence-band top with no correction for the cell's charge, so they aren't transition levels. The nearest atoms needn't all be bonded.", "host_band_edges_on_r²SCAN's_structure_with_the_mean_potentials_aligned": {"r²SCAN": {"valence_band_top_eV": 0.0, "conduction_band_bottom_eV": 4.35}, "HSE06": {"valence_band_top_eV": -0.65, "conduction_band_bottom_eV": 4.43}}, "host_static_permittivity_in_r²SCAN_principal_values": [8.9, 9.5, 9.6], "r²SCAN": {"moments_and_shares": "within VASP's atomic spheres", "nearest_atoms_of_the_replaced_atom_Å": {"N": [1.85, 1.88, 1.93, 1.93]}, "by_charge": {"+2": {"is_settled": false, "nearest_atoms_Å": {"N": [2.18, 2.19, 2.26, 2.42, 2.61, 2.66], "B": [2.64], "Al": [2.65]}, "guest_off_its_site_Å": 0.91, "largest_move_of_a_host_atom_Å": 1.36, "the_cell's_moment_μB": 1, "moment_on_the_guest_μB": 0.04, "highest_filled_orbital": {"eV": 0.37, "percent_on_the_guest": 6}, "lowest_empty_orbital": {"eV": 1.84, "percent_on_the_guest": 10}}, "0": {"is_settled": false, "nearest_atoms_Å": {"N": [2.15, 2.22, 2.23, 2.24]}, "guest_off_its_site_Å": 0.16, "largest_move_of_a_host_atom_Å": 0.45, "percent_of_the_trapped_carrier_on_the_guest": 10}, "-1": {"is_settled": false, "nearest_atoms_Å": {"N": [2.17, 2.23, 2.24, 2.25]}, "guest_off_its_site_Å": 0.06, "largest_move_of_a_host_atom_Å": 0.36, "the_cell's_moment_μB": 0, "highest_filled_orbital": {"eV": 0.49, "percent_on_the_guest": 8}, "lowest_empty_orbital": {"eV": 4.88, "percent_on_the_guest": 9}}}}, "HSE06": {"moments_and_shares": "Hirshfeld's and Voronoi's, in our DFT code", "nearest_atoms_of_the_replaced_atom_Å": {"N": [1.85, 1.88, 1.93, 1.93]}, "by_charge": {"+3": {"is_settled": false, "nearest_atoms_Å": {"N": [2.14, 2.21, 2.24, 2.53, 2.6], "B": [2.58], "Al": [2.63, 2.67]}, "guest_off_its_site_Å": 1.05, "largest_move_of_a_host_atom_Å": 1.4, "the_cell's_moment_μB": 0, "highest_filled_orbital": {"eV": -0.07, "percent_on_the_guest": 4}, "lowest_empty_orbital": {"eV": 2.25, "percent_on_the_guest": 5}}, "+2": {"is_settled": false, "nearest_atoms_Å": {"N": [2.16, 2.19, 2.24, 2.43, 2.61, 2.66], "B": [2.64], "Al": [2.66]}, "guest_off_its_site_Å": 0.9, "largest_move_of_a_host_atom_Å": 1.36, "the_cell's_moment_μB": 1, "moment_on_the_guest_μB": 0.06, "highest_filled_orbital": {"eV": 0.32, "percent_on_the_guest": 4}, "lowest_empty_orbital": {"eV": 2.9, "percent_on_the_guest": 7}}, "-1": {"is_settled": false, "nearest_atoms_Å": {"N": [2.15, 2.22, 2.23, 2.23]}, "guest_off_its_site_Å": 0.06, "largest_move_of_a_host_atom_Å": 0.34, "the_cell's_moment_μB": 0, "highest_filled_orbital": {"eV": 0.39, "percent_on_the_guest": 5}, "lowest_empty_orbital": {"eV": 5.6, "percent_on_the_guest": 4}}}}, "DD-RSH-CAM": {"moments_and_shares": "Hirshfeld's and Voronoi's, in our DFT code", "nearest_atoms_of_the_replaced_atom_Å": {"N": [1.85, 1.88, 1.93, 1.93]}, "by_charge": {"+3": {"is_settled": false, "nearest_atoms_Å": {"N": [2.14, 2.2, 2.25, 2.54, 2.6], "B": [2.58], "Al": [2.63]}, "guest_off_its_site_Å": 1.05, "largest_move_of_a_host_atom_Å": 1.4, "the_cell's_moment_μB": 0, "highest_filled_orbital": {"eV": -0.09, "percent_on_the_guest": 4}, "lowest_empty_orbital": {"eV": 3.36, "percent_on_the_guest": 6}}, "+2": {"is_settled": false, "nearest_atoms_Å": {"N": [2.16, 2.2, 2.24, 2.44, 2.62, 2.67], "B": [2.66], "Al": [2.66]}, "guest_off_its_site_Å": 0.89, "largest_move_of_a_host_atom_Å": 1.36, "the_cell's_moment_μB": 1, "moment_on_the_guest_μB": 0.06, "highest_filled_orbital": {"eV": 0.24, "percent_on_the_guest": 4}, "lowest_empty_orbital": {"eV": 4.06, "percent_on_the_guest": 8}}, "-1": {"is_settled": false, "nearest_atoms_Å": {"N": [2.15, 2.22, 2.23, 2.23]}, "guest_off_its_site_Å": 0.06, "largest_move_of_a_host_atom_Å": 0.34, "the_cell's_moment_μB": 0, "highest_filled_orbital": {"eV": 0.37, "percent_on_the_guest": 5}, "lowest_empty_orbital": {"eV": 6.51, "percent_on_the_guest": 4}}}}}, "structure": {"host": {"relaxed_in": "r²SCAN", "relaxed_by": "our DFT code", "cell": {"a": 9.766, "b": 6.092, "c": 7.183, "beta": 132.7}, "sites": [["Al", "2a", 0, 0, 0], ["Al", "2a", 0.0951, 0, 0.6771], ["Al", "2a", 0.5158, 0, 0.004], ["Al", "4b", 0.2637, 0.2519, 0.5113], ["Al", "4b", 0.3422, 0.2447, 0.1726], ["B", "2a", 0.5887, 0, 0.6741], ["N", "2a", 0.3234, 0, 0.0039], ["N", "2a", 0.4203, 0, 0.671], ["N", "2a", 0.7938, 0, 0.9766], ["N", "2a", 0.9055, 0, 0.6749], ["N", "4b", 0.0727, 0.2707, 0.5221], ["N", "4b", 0.1504, 0.2458, 0.1743]], "starting_structure": "an ordered model of a disordered alloy, made by putting other elements into a structure from the Materials Project or the Crystallography Open Database and relaxing it with the learned potential PET-OMat"}, "defect_in_r²SCAN": {"supercell_vectors_Å": [[9.766, 0.0, 0.005], [4.883, -9.137, 0.003], [-0.018, 0.0, -10.558]], "the_16_nearest_atoms_from_the_guest_by_charge_Å": {"+2, not settled": [["N", 0.94, -1.06, -1.66], ["N", 1.3, 1.63, 0.68], ["N", -2.09, 0.55, -0.63], ["N", 1.04, 2.1, -0.6], ["N", -1.44, -0.92, 1.98], ["B", -0.01, -1.37, 2.25], ["Al", 0.23, -2.52, -0.8], ["N", 0.69, -2.27, 1.21], ["Al", -2.38, 0.69, 1.18], ["N", -1.65, -2.4, -0.68], ["Al", -2.36, -0.96, -1.64], ["Al", 0.23, 2.45, 1.99], ["Al", 3.01, 0.79, 1.04], ["N", -1.59, 2.15, 1.95], ["Al", 2.77, -0.93, -1.58], ["Al", 0.19, -0.91, -3.29]], "0, not settled": [["N", 0.64, -1.71, -1.13], ["N", 0.44, 1.74, -1.31], ["N", 0.58, -0.16, 2.14], ["N", -2.23, -0.01, -0.1], ["N", 2.84, 0.04, -0.1], ["Al", 2.3, 1.58, -1.08], ["Al", -0.08, -3.04, -0.16], ["Al", 2.51, 0.0, 1.73], ["B", -0.12, -1.56, 2.63], ["Al", -0.11, 1.61, 2.62], ["Al", 2.46, -1.55, -1.04], ["Al", -2.59, 0.02, 1.68], ["Al", -2.52, 1.54, -1.02], ["Al", -0.1, 3.13, -0.18], ["Al", -0.09, -1.54, -2.76], ["B", -0.13, 1.62, -2.75]], "-1, not settled": [["N", 0.72, -1.74, -1.08], ["N", 0.61, -0.12, 2.14], ["N", 0.51, 1.79, -1.24], ["N", -2.25, 0.01, -0.02], ["N", 2.91, 0.06, -0.02], ["Al", 2.35, 1.59, -0.98], ["Al", -0.02, -3.03, -0.07], ["Al", 2.45, 0.01, 1.81], ["B", -0.04, -1.43, 2.7], ["Al", -2.48, 1.57, -0.94], ["Al", -2.53, 0.05, 1.77], ["Al", 2.52, -1.53, -0.95], ["Al", -0.03, -1.54, -2.69], ["Al", -0.02, 1.55, 2.69], ["B", -0.07, 1.65, -2.67], ["Al", -2.6, -1.5, -0.96]]}}}, "notes": {"on all the methods": ["Charges from +3 to −1 were calculated, in a supercell of 96 atoms whose images lie 9.8 Å apart. There, at one mean-value k-point, away from Γ, VASP relaxed 158 defect structures with PBEsol, and then, with r²SCAN, the best at each charge that the defect held. A relaxation stops, often at its first step in the second functional, once it is predicted to gain under 4 meV more in the first or 8 meV in the second (16 after its first step), and that gain is counted. One that runs out of steps may have up to 50 meV left. The size correction (after Kumagai and Oba) uses a static permittivity of 8.9 to 9.6 by axis. Of the structures in PBEsol, 44 began from random distortions on the reported site, at charges of +3, +2, +1, 0 and −1. Where PBEsol left other forms near the best there, the lowest few were relaxed in r²SCAN too. Last, five in PBEsol began from the best structure of a nearby charge. That stage found no clearly lower state that is counted. Each of three sites of Al had its own search through the charges. The numbers here are for the site Al5, on which the defect costs least in r²SCAN, to within 0.05 eV, at a charge of 0. Of the five sites that Al has, only three were calculated.", "The levels on the other sites are only for information, and are from r²SCAN's energies in the first supercell, counted from HSE06's valence-band top. On Al4 it costs 0.10 eV more in mid-gap, and has (+3/0) unsettled at 0.14 eV; (0/−1) at 1.59 eV. On Al3 it costs 0.45 eV more in mid-gap, and has (0/−1) at 1.62 eV. So a lower state on another site may have been missed.", "Only the nearest neighbours are listed, so longer bonds may be left out.", "An element's sites are numbered in the order in which the structure lists them.", "Every value leaves out spin–orbit coupling, which in r²SCAN hardly changes the host's gap.", "The host was relaxed with its symmetry kept. On a coarser k-mesh that both codes took, VASP's gap with the supercell's PAW files differs from our DFT code's in HSE06 by −0.005 eV (−0.1%), and in DD-RSH-CAM by −0.019 eV (−0.3%).", "DD-RSH-CAM's share of exact exchange comes from the electronic permittivity in r²SCAN, and wasn't made self-consistent. Fitted to the screening in the random-phase approximation on r²SCAN's bands, its inverse range is 1.45 Å⁻¹.", "The search can still miss a lower structure. In 91 settled defects of a random sample, twelve further random starting structures at each charge that they held lowered the least energy at some Fermi level by over 0.1 eV in 11, in r²SCAN's first supercell. The median of those falls was 0.4 eV (17% of the gap), and the largest 1.9 eV. Counting unstable charges too, 27 of 424 states fell by over 0.1 eV. This record's values include no such further random structures.", "To scale any error here, 0.1 eV is 2% of this crystal's gap in HSE06. The tests and other runs of ours that the methods' notes cite mostly used earlier builds of the programs."], "on r²SCAN": ["Aligned by the mean electrostatic potential, HSE06's valence-band top lies 0.65 eV below r²SCAN's, and its conduction-band bottom 0.08 eV above r²SCAN's, whose gap is 4.35 eV with the supercell's settings. Unless it is said below, a deep level stays put while those edges move, so its depth changes by that edge's shift.", "With r²SCAN, VASP also relaxed the states that are stable or nearly so in a larger supercell, of 240 atoms whose images lie 14.4 Å apart, and corrected them likewise. That changed their energies by +0.08 eV at +3, +0.15 eV at +2, +0.17 eV at +1, −0.03 eV at 0, −0.04 eV at 0 with the hole trapped and −0.09 eV at −1. The results include those changes, while the structures and the relaxation that follows a capture are the first cell's. Any other charge takes the change of the nearest one that was repeated without a trapped carrier. Counting from the valence-band top, the first cell alone gave (+3/+2) at 0.16 eV; (+2/0) at 1.25 eV; (0/−1) at 1.53 eV.", "The charges' crossing (+2/−1) lies 1.26 eV above the valence-band top. At the level (0/−1) the hole is localised on a single N (one with 2 Al, 1 B and 1 Ca neighbours). Its energy is taken from the orbital that it empties, in the distorted cell with that orbital filled, since r²SCAN would spread it out, and moves with the valence-band top from r²SCAN to HSE06.", "At a charge of −1, it has 4 N at 2.17 to 2.25 Å, where Al had 4 N at 1.85 to 1.93 Å. At a charge of +2, with one unpaired electron and 79% of the atoms' spin on two N, it has 5 N at 2.18 to 2.61 Å, 1 B at 2.64 Å and 1 Al at 2.65 Å, where Al had 4 N at 1.85 to 1.93 Å, and lies 0.9 Å off the site, and 2 N atoms have moved 1.2 to 1.4 Å off their sites, and two N have formed a bond of 1.39 Å. At a charge of 0 the defect has the localised hole. 64% of its orbital is on one N, with 10% on one Ca and 8% on another N nearby. The first N's bond to B, of 1.57 Å, lengthens by 0.07 Å, its 2 bonds to Al, of 1.87 Å, lengthen by 0.10 Å, and its bond to Ca, of 2.23 Å, hardly changes.", "These energies put the crystal 135 meV per atom above its competing phases of other formulas, so it is taken as level with them, which narrows the chemical potentials' range or fixes them.", "At a charge of 0 the defect can capture an electron from the conduction-band bottom, which frees 3.60 eV. The atoms then move, by 1.3 amu^½ Å in mass-weighted distance, and give 0.79 eV to phonons, so the emission peaks at 2.81 eV. Of that relaxation, 0.22 eV is the correction for the cell's size, mostly for the ions' polarisation beyond it. The motion and its forces are only those within the cell. By the forces that set off that motion, the phonons' mean energy is 85 meV, and so the Huang–Rhys factor is 9.4. That makes the band 0.61 eV wide at half its height in the cold, and 0.63 eV at 300 K. The two states' parabolas cross 2.5 eV up, which is the classical barrier to capture without light. Any error in HSE06's gap passes into these energies. Stiff modes rule the phonons' mean energy, so the Huang–Rhys factor is a lower bound. The electron is taken from its band's edge, though by this method it first traps itself in this crystal, by perhaps 0.32 eV, which would lower the zero-phonon line by as much. In our tests of an earlier version of this method in GaN, emission peaks were 0.15 to 0.9 eV too low, or 4 to 26% of its gap.", "These further numbers aren't settled. A state at a charge of +3 isn't counted, since this method can't put a further, loosely held hole on the same footing as the trapped first one. If it is counted, then by r²SCAN's own states, at +3, +2, +1, 0 and −1, without the trapped one, (+3/+2) lies 0.24 eV above the valence-band top.", "The closed shell at a charge of +1 came out unstable beside a stable open one, from whose structure it may not have been started. So a lower form or spin of it may have been missed, and its energy and levels aren't settled.", "These numbers aren't settled, and are only for information. The charges that came out stable are +2, 0 and −1. With the Fermi level at the valence-band top, the formation energy came out at 2.52 eV at a charge of +1. Counted from the valence-band top, the runs put the level (+2/0) at 1.15 eV.", "N₂ is taken as no richer than at 1000 K and 1 bar, and all else is at 0 K. With the Fermi level less than 0.22 eV below the conduction-band bottom its energy is below zero, so it would form until it had pushed the Fermi level back. No growth is in equilibrium with so unstable a crystal. ", "The supercell's shape and volume were held, and the strain around this Ca reaches its images, so the formation energies may be too high or too low.", "Its structure at a charge of +1 isn't described here, and may differ by bonds that are broken or made. HSE06 often makes so wide a gap too narrow, by a few tenths of an eV or, in the widest, by over 2 eV, so levels may lie further from one edge or both than is given, and one just inside the true gap may be missed. The edges' error also passes into the formation energies of charged states, and of those with a shallow or localised carrier.", "The chemical potentials rest on energies at 0 K in r²SCAN, by our DFT code, of the elements, the host and any competing phases, each relaxed within its symmetry and searched for lower magnetic states in small cells. Those phases were picked from lists of known and predicted crystals by earlier calculations and learned potentials' estimates, so one may have been missed. Unmeasured cells that seem to be only the host with a little of the guest weren't counted.", "The potentials depend on a compound of which our lists have no measured structure. If it isn't really so stable, the defect would usually cost less."], "on HSE06": ["Our DFT code then relaxed the perfect cell and six of the defect's structures in HSE06, on the same lattice. The perfect cell's atoms moved by up to 0.01 Å, which gained 0.01 eV, and the defect's structures were given the same moves beforehand. The valence-band top and the gap of 5.04 eV are HSE06's by our DFT code for the crystal's own cell, whose atoms were relaxed likewise, but on a k-mesh and with its symmetry kept. That narrowed the gap by 0.04 eV.", "The study in r²SCAN has these doubts. The closed shell at a charge of +1 came out unstable beside a stable open one, from whose structure it may not have been started. So a lower form or spin of it may have been missed, and its energy and levels aren't settled. The hybrid started only from its structures, so a level beside a charge of +1 isn't settled here either.", "At each structure's end our DFT code searched for a lower electronic state, with the net spin free. The atoms were held in that search, so it can miss a state that is lower only once they have moved. For the states that count it found none more than 0.03 eV lower.", "With r²SCAN, VASP also relaxed the states that are stable or nearly so in a larger supercell, of 240 atoms whose images lie 14.4 Å apart, and corrected them likewise. That changed their energies by +0.08 eV at +3, +0.15 eV at +2, +0.17 eV at +1, −0.04 eV at 0 and −0.09 eV at −1. HSE06 wasn't run in that cell, and its energies at those charges are given the same changes. Any other charge takes the change of the nearest one that was repeated without a trapped carrier. Where its own hole is spread and not trapped, that state takes the change of the one without it.", "As the Fermi level rises through the gap, the defect's charge seems to go from +3 to +2, then −1. (+3/+2) lies 0.16 eV above the valence-band top and 4.89 eV below the conduction-band bottom. (+2/−1) isn't settled, and came out 1.25 eV above the valence-band top and 3.79 eV below the conduction-band bottom. It takes more than one electron at once (negative U), and there the charge +1 lies 0.11 eV higher and 0 lies 0.13 eV higher.", "Counting from the valence-band top, the study from r²SCAN's energies, in HSE06's gap of 5.08 eV on r²SCAN's structure, has (+2/0) unsettled at 1.15 eV; (0/−1) at 1.48 eV. That study's energy at a charge of 0 isn't plain r²SCAN's, whose self-interaction tends to spread a carrier. The trapped hole's energy is taken from its orbital, as calculated in the same structure without that carrier. Not all of that study's levels are settled.", "At a charge of −1, it has 4 N at 2.15 to 2.23 Å, where Al had 4 N at 1.85 to 1.93 Å. At a charge of +2, with one unpaired electron and 72% of the atoms' spin on two N, it has 5 N at 2.16 to 2.61 Å, where Al had 4 N at 1.85 to 1.93 Å, and lies 0.9 Å off the site, and 2 N atoms have moved 1.2 to 1.4 Å off their sites, and two N have formed a bond of 1.39 Å. At a charge of +3, it has 5 N at 2.14 to 2.60 Å and 1 B at 2.58 Å, where Al had 4 N at 1.85 to 1.93 Å (of which 1 N is now 2.71 Å away), and lies 1.0 Å off the site, and 2 N atoms have moved 1.3 to 1.4 Å off their sites, and two N have formed a bond of 1.27 Å.", "The defect's own relaxation in HSE06 gained 0.05 eV at +3, 0.02 eV at +2, 0.02 eV at +1, 0.01 eV at 0 and 0.02 eV at −1. With self-interaction taken out, the study in r²SCAN traps a hole 1.48 eV from the valence-band top, at a charge of 0. Methods can differ by half an eV or more on such a carrier, even on one structure.", "The following capture's numbers are only for information, and aren't settled, since one of its two states isn't counted as stable. At a charge of 0 the defect can capture an electron from the conduction-band bottom, which frees 3.92 eV. The atoms then move, by 1.3 amu^½ Å in mass-weighted distance, and give 0.94 eV to phonons, so the emission peaks at 2.99 eV. Of that relaxation, 0.21 eV is the correction for the cell's size, mostly for the ions' polarisation beyond it. The motion and its forces are only those within the cell. By the forces that set off that motion, the phonons' mean energy is 85 meV, and so the Huang–Rhys factor is 11. That makes the band 0.67 eV wide at half its height in the cold, and 0.69 eV at 300 K. The two states' parabolas cross 2.4 eV up, which is the classical barrier to capture without light. Any error in HSE06's gap passes into these energies. This capture is at the level (0/−1), 1.12 eV above the valence-band top and 3.92 eV below the conduction-band bottom. That isn't among the levels above, since the state at a charge of 0 misses being stable by 0.13 eV where it comes nearest. In that state, with one unpaired electron and 66% of the atoms' spin on one N, it has 4 N at 2.13 to 2.26 Å, where Al had 4 N at 1.85 to 1.93 Å.", "That near the valence-band top, and at so high a charge, (+3/+2) may not lie in the gap at all, given the error of the correction for the cell's size.", "HSE06 often makes so wide a gap too narrow, by a few tenths of an eV or, in the widest, by over 2 eV, so levels may lie further from one edge or both than is given, and one just inside the true gap may be missed.", "The search can miss holes that are trapped on separate anions, and the hybrid was given a further start for them only where its notes say so, on one choice of atoms. So a state with several holes may lie lower than any here, by some tenths of an eV or more, which would move or add levels on the valence band's side.", "This Ca has no valence electron left to give once the defect's charge is −1, so at +3 the further holes are on the host's atoms."], "on DD-RSH-CAM": ["Our DFT code then relaxed the perfect cell and six of the defect's structures in DD-RSH-CAM, on the same lattice. The perfect cell's atoms hardly moved. The valence-band top and the gap of 5.89 eV are DD-RSH-CAM's by our DFT code for the crystal's own cell, whose atoms were relaxed likewise, but on a k-mesh and with its symmetry kept. That hardly changed the gap. DD-RSH-CAM's share of exact exchange falls from 100% at short range to 23% at long range, which is the inverse of the crystal's electronic permittivity, and is half way between at 0.3 Å.", "The study in r²SCAN has these doubts. The closed shell at a charge of +1 came out unstable beside a stable open one, from whose structure it may not have been started. So a lower form or spin of it may have been missed, and its energy and levels aren't settled. The hybrid started only from its structures, so a level beside a charge of +1 isn't settled here either.", "At each structure's end our DFT code searched for a lower electronic state, with the net spin free. The atoms were held in that search, so it can miss a state that is lower only once they have moved. For the states that count it found none more than 0.03 eV lower.", "With r²SCAN, VASP also relaxed the states that are stable or nearly so in a larger supercell, of 240 atoms whose images lie 14.4 Å apart, and corrected them likewise. That changed their energies by +0.08 eV at +3, +0.15 eV at +2, +0.17 eV at +1, −0.04 eV at 0 and −0.09 eV at −1. DD-RSH-CAM wasn't run in that cell, and its energies at those charges are given the same changes. Any other charge takes the change of the nearest one that was repeated without a trapped carrier. Where its own hole is spread and not trapped, that state takes the change of the one without it.", "As the Fermi level rises through the gap, the defect's charge seems to go from +3 to +2, then −1. (+3/+2) lies 0.67 eV above the valence-band top and 5.22 eV below the conduction-band bottom. (+2/−1) isn't settled, and came out 1.88 eV above the valence-band top and 4.02 eV below the conduction-band bottom. It takes more than one electron at once (negative U), and there the charge +1 lies 0.10 eV higher and 0 lies 0.11 eV higher.", "Counting from the valence-band top, the study from r²SCAN's energies, in HSE06's gap of 5.1 eV, has (+2/0) unsettled at 1.15 eV; (0/−1) at 1.48 eV. That puts (0/−1) 3.60 eV below HSE06's conduction-band bottom. That study's energy at a charge of 0 isn't plain r²SCAN's, whose self-interaction tends to spread a carrier. The trapped hole's energy is taken from its orbital, as calculated in the same structure without that carrier. Not all of that study's levels are settled.", "At a charge of −1, it has 4 N at 2.15 to 2.23 Å, where Al had 4 N at 1.85 to 1.93 Å. At a charge of +2, with one unpaired electron and 75% of the atoms' spin on two N, it has 5 N at 2.16 to 2.62 Å, where Al had 4 N at 1.85 to 1.93 Å, and lies 0.9 Å off the site, and 2 N atoms have moved 1.2 to 1.4 Å off their sites, and two N have formed a bond of 1.38 Å. At a charge of +3, it has 5 N at 2.14 to 2.60 Å and 1 B at 2.58 Å, where Al had 4 N at 1.85 to 1.93 Å (of which 1 N is now 2.71 Å away), and lies 1.0 Å off the site, and 2 N atoms have moved 1.3 to 1.4 Å off their sites, and two N have formed a bond of 1.25 Å.", "The defect's own relaxation in DD-RSH-CAM gained 0.08 eV at +3, 0.03 eV at +2, 0.03 eV at +1, 0.02 eV at 0 and 0.02 eV at −1. With self-interaction taken out, the study in r²SCAN traps a hole 1.48 eV from the valence-band top, at a charge of 0. Methods can differ by half an eV or more on such a carrier, even on one structure.", "The following capture's numbers are only for information, and aren't settled, since one of its two states isn't counted as stable. At a charge of 0 the defect can capture an electron from the conduction-band bottom, which frees 4.13 eV. The atoms then move, by 1.4 amu^½ Å in mass-weighted distance, and give 0.95 eV to phonons, so the emission peaks at 3.18 eV. Of that relaxation, 0.21 eV is the correction for the cell's size, mostly for the ions' polarisation beyond it. The motion and its forces are only those within the cell. By the forces that set off that motion, the phonons' mean energy is 84 meV, and so the Huang–Rhys factor is 11. That makes the band 0.67 eV wide at half its height in the cold, and 0.69 eV at 300 K. The two states' parabolas cross 2.7 eV up, which is the classical barrier to capture without light. Any error in DD-RSH-CAM's gap passes into these energies. This capture is at the level (0/−1), 1.77 eV above the valence-band top and 4.13 eV below the conduction-band bottom. That isn't among the levels above, since the state at a charge of 0 misses being stable by 0.11 eV where it comes nearest. In that state, with one unpaired electron and 70% of the atoms' spin on one N, it has 4 N at 2.15 to 2.25 Å, where Al had 4 N at 1.85 to 1.93 Å.", "The search can miss holes that are trapped on separate anions, and the hybrid was given a further start for them only where its notes say so, on one choice of atoms. So a state with several holes may lie lower than any here, by some tenths of an eV or more, which would move or add levels on the valence band's side.", "This Ca has no valence electron left to give once the defect's charge is −1, so at +3 the further holes are on the host's atoms."]}, "run_times": ["HSE06 single point, with a search for lower states, in our DFT code, 2 runs (96 atoms): 112 to 156 s each on 8 vCPUs (AMD EPYC, Intel Xeon).", "HSE06 relaxation, with a search for lower states, in our DFT code, 7 runs (96 atoms): 151 to 839 s each on 8 vCPUs (AMD EPYC, Intel Xeon).", "HSE06 band edges of the host in our DFT code (16 atoms): 18 s on 16 vCPUs (AMD EPYC).", "HSE06 relaxation of the host's own cell in our DFT code (16 atoms): 50 s on 8 vCPUs (AMD EPYC).", "HSE06 band edges of the host in our DFT code (16 atoms): 128 s on 8 vCPUs (Intel Xeon).", "DD-RSH-CAM single point, with a search for lower states, in our DFT code, 2 runs (96 atoms): 243 to 329 s each on 8 vCPUs (AMD EPYC, Intel Xeon).", "DD-RSH-CAM relaxation, with a search for lower states, in our DFT code, 7 runs (96 atoms): 151 to 1,287 s each on 8 vCPUs (AMD EPYC, Intel Xeon).", "DD-RSH-CAM band edges of the host in our DFT code (16 atoms): 27 s on 16 vCPUs (AMD EPYC).", "DD-RSH-CAM relaxation of the host's own cell in our DFT code (16 atoms): 93 s on 8 vCPUs (AMD EPYC).", "DD-RSH-CAM band edges of the host in our DFT code (16 atoms): 83 s on 8 vCPUs (AMD EPYC).", "HSE06 single point of a reference in our DFT code, 2 runs (1 atoms): 12 to 14 s each on 8 vCPUs (AMD EPYC).", "r²SCAN single point, with a search for lower states, in our DFT code, 4 runs (96 atoms): 30 to 96 s each on 8 vCPUs (AMD EPYC, Intel Xeon).", "r²SCAN single point of a reference in our DFT code, 2 runs (1 atoms): 3 s each on 8 vCPUs (AMD EPYC)."]}